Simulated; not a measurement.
{"formula": "La3ScAg4", "space_group": "P4/mmm", "property": "relaxed structure and formation energy", "method": {"name": "r²SCAN", "program": "dft", "known_error": "On alloys and other crystals with few anions or none in our tests, it missed measured formation enthalpies by 0.05 eV per atom and volumes by 1.5% on average. Its competing phases and elements may have used any of our builds. Put on one zero, their energies agreed within 0.13 meV per atom in nine of ten, but about one magnetic run in fifty ended in another state."}, "notes": ["A learned potential took the relaxation's first steps, and DFT finished it. No distortion of lower symmetry was looked for, except any that an order of spins or orbitals brings, so the crystal may be unstable against one.", "The hull is built from a list of measured and predicted phases of these elements, in the same method. Most of those were relaxed by a learned potential and then loosely by DFT, which in a few left the potential's cell as it was.", "In our tests the cohesive energies of 22 transition metals missed by 0.4 eV per atom on average, and a compound carries its elements' errors in proportion.", "The states at the Fermi level are averaged over about 0.1 eV.", "A label such as La1 counts that element's sites, in the structure's order.", "The formation energy is relative to double hcp La, hcp Sc (ferromagnetic in r²SCAN, unlike the real metal; the moments lower that metal by about 40 meV per Sc atom) and fcc Ag.", "Our list of phases has no other structure of this formula, so none was compared."], "caution": "Some of these results are doubtful; see the notes after them.", "values": {"formation_energy_eV_per_atom": -0.238, "energy_above_hull_meV_per_atom": 30, "cohesive_energy_eV_per_atom": 3.65, "band_gap_eV": 0.0, "states_at_fermi_level_per_eV_per_atom": 0.87, "unenhanced_sommerfeld_coefficient_mJ_per_K2_per_mol_of_atoms": 2.05, "density_g_per_cm3": 7.26, "volume_Å3_per_atom": 25.52, "magnetic_order": "ferrimagnetic", "kind_of_order_is_decided_in_this_method": false, "net_moment_μB_per_formula_unit": 0.17, "dimensions_of_bonding": 3, "is_polar": false, "nearest_neighbours_Å": {"Sc–Ag": 2.98, "La–Ag": 3.27}, "neighbours": {"La1": "8 Ag at 3.27 Å and 4 La at 3.64 Å", "La2": "8 Ag (4 at 3.29 and 4 at 3.35 Å), 1 Sc at 3.63 Å and 4 La at 3.64 Å", "Sc": "8 Ag at 2.98 Å, 2 La at 3.63 Å and 4 Sc at 3.64 Å", "Ag1": "8 La (4 at 3.27 and 4 at 3.29 Å) and 4 Ag at 3.64 Å", "Ag2": "4 Sc at 2.98 Å, 5 Ag (1 at 2.98 and 4 at 3.64 Å) and 4 La at 3.35 Å"}, "lowest_mixture_of_other_formulas": [{"formula": "LaAg", "space_group": "Pnma", "share_of_atoms": 0.75, "formation_energy_eV_per_atom": -0.268, "structure_is_by_analogy": true}, {"formula": "ScAg", "space_group": "Pm-3m", "share_of_atoms": 0.25, "formation_energy_eV_per_atom": -0.266, "structure_is_from": "the Materials Project"}], "energy_above_that_mixture_meV_per_atom": 30}, "structure": {"cell": {"a": 3.643, "c": 15.383}, "sites": [["La", "1a", 0, 0, 0], ["La", "2g", 0, 0, 0.2638], ["Sc", "1b", 0, 0, 0.5], ["Ag", "2h", 0.5, 0.5, 0.131], ["Ag", "2h", 0.5, 0.5, 0.403]], "relaxed_in": "r²SCAN", "before_relaxation": {"source": "a calculated one from the Alexandria database", "space_group": "P4/mmm", "cell": {"a": 3.657, "c": 15.432}, "sites": [["La", "1a", 0, 0, 0], ["La", "2g", 0, 0, 0.2626], ["Sc", "1b", 0, 0, 0.5], ["Ag", "2h", 0.5, 0.5, 0.1308], ["Ag", "2h", 0.5, 0.5, 0.4013]]}}, "notes_on_the_results": {"notes": ["The magnetic order is undecided, since the lowest states are too close to rank with confidence. DFT often gives a metal weak moments that the real one lacks, so this one's may not be real."]}, "run_times": {"relaxation_and_ground_state": ["The learned potential PET-MAD, first guess at the structure, which DFT may not use (8 atoms): 11 s on 4 vCPUs (AMD EPYC).", "r²SCAN single point, 12 runs: from 10 s (8 atoms, 196 k-points, light settings) to 88 s (16 atoms, 100 k-points, spin-polarised, light settings) on 4 vCPUs (AMD EPYC), summing to 7.3 min.", "r²SCAN single point (16 atoms, 128 k-points, spin-polarised, light settings): 21 s on 16 vCPUs (AMD EPYC).", "r²SCAN relaxation, 2 runs (8 atoms, 256 k-points, spin-polarised, 6 steps): 29 s each on 16 vCPUs (AMD EPYC).", "r²SCAN single point with band energies (8 atoms, 484 k-points, bands at 123 k-points, spin-polarised): 20 s on 16 vCPUs (AMD EPYC).", "Together these used 56 vCPU-minutes."]}}